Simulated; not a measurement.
{"film": "amorphous In–Ga oxide (In:Ga = 3:1)", "defect": "one added H", "method": "Plane-wave PAW DFT in VASP 6.6.1, with the potentials In_d, Ga_d_GW, Zn, O and H, at 450 eV, in a periodic amorphous cell of about 72 metal atoms, made self-consistent at the one k-point (¼, ¼, ¼). Each run begins with a rough one in PBEsol, which in a charged cell gives a BRMIX warning, as it starts from neutral atoms. Every run is a single point at a structure that r²SCAN relaxed in our DFT code, in a cell that a learned potential had quenched. A defect's structure is a minimum from a search about one site. It needn't be the lowest there, nor its charge the stable one. The cell has one defect for about 100 O, and a uniform background cancels any charge. Its O are matched to the perfect film's by the least movement, which also names any vacant site, and a distance from the defect is from the nearest of that site and its H. r²SCAN and LAK are meta-GGAs, and HSE06 is a screened hybrid. A shift is a core electron's binding energy, as XPS sees it, less its element's mean in the perfect cell. An initial-state shift has no hole, and is that of the depth of r²SCAN's 1s level, for the metals too. A shift with the hole comes from the cost in total energy of taking an electron from one atom's O 1s, In 3d, Ga 2p or Zn 2p shell and out of the cell, while the valence electrons relax, without spin, and the atoms and the other core electrons are held. That cost less the 1s level's depth is set against its mean over eight O, or two atoms of that metal, drawn at random from the perfect cell, and the difference is added to the initial-state shift. A defect's cell is aligned with the perfect one on the levels of the half of the atoms that lie furthest from the defect. The atoms described are any hydroxyl's O, the nearest metal to any H on metal and, where electrons are trapped, the nearby metal or pair of metals whose spheres gain most s electrons in r²SCAN. Beside an H, those must also match the metals that hold the electrons in our DFT code. If that leaves no O or no metal, the most changed one is added, which is that within 4 Å whose 1s level the defect moves most, up or down. In, Ga and Zn count as bonded to O within 2.65, 2.35 and 2.5 Å, and to H within 2.45, 2.2 and 2.25, and H to O within 1.3.", "film's_making": "The film is modelled by 8 cubic, periodic and stoichiometric cells of 180 atoms, with no surface and no hydrogen of their own. A learned potential cooled each from a melt, at 10 K/ps from 1,900 to 700 K, at no pressure. r²SCAN relaxed the cells to zero pressure, though a cube keeps a shear stress of about 1 GPa, and aged them: it put a vacancy (neutral, and +2) or a proton at each O, or a hydride beside each metal atom, relaxed, undid that and relaxed again, and kept any form that was over 0.04 eV lower with no O–O or metal–metal bond. A wider search can still find lower ones. A sputtered or ALD film isn't made so, and its structure may differ.", "known_errors": "An initial-state shift can have the wrong sign beside a defect: in our first 450 or so defects, r²SCAN's hole added 0.4 to 1.0 eV at a hydroxyl, and took 0.3 to 1.0 eV from a metal with trapped electrons, 0.2 ± 0.1 from a hydride's metal and 0.1 ± 0.2 from an O beside a vacancy. Beside a charged defect that was alone, with no free carriers, the shifts would be roughly 0.2 eV higher for each positive charge and lower for each negative one, which can be 100% of them, and that isn't added. The few drawn atoms leave the zero of the shifts with a hole unsure by about 0.04 eV, or 8% of a shift of 0.5 eV. In five defects' cells, a cutoff of 600 eV or four k-points moved r²SCAN's shifts by at most 0.01 eV, or 2% of their mean size. Between gases, such shifts were within about 5% of those of PySCF with all electrons, though each metal had only two or three gases. No larger cell was tried, and no second code has repeated a film.", "lab_check": "Against hydroxyls' measured O 1s shifts in eight crystalline hydroxides and oxyhydroxides, r²SCAN's were 14% (0.16 eV) off on average, mostly too small, which passes our bar of 25%. LAK's and HSE06's were 12% off. In amorphous InGaZnO₄, ZnGa₂O₄ and ZnAl₂O₄, seven separations of O 1s from a metal's line, less the same in that metal's own oxide, were 92% (0.23 eV) off in r²SCAN, which misses that bar, though the sources themselves scatter by 0.1 to 0.3 eV. The shifts of metal–metal bonds in GaSe and InSe had the right sign and were 33% too small, but are too few for a test. No shift at a vacancy or a hydride was checked.", "series": "XPS shifts: added H atoms in amorphous In–Ga oxide (In:Ga = 3:1)", "cell": {"name": "cell 7, site 99", "atoms_with_no_defect": "In54 Ga18 O108", "side_Å": 13.26, "film's_density_g/cm³": 6.51}, "charge": "−1", "hydrogen_is": "H on metal", "atoms_within_4_Å_of_the_defect_or_described_below,_by_their_numbers_in_this_cell,_xyz_in_Å": "H 180: 0.00 0.00 0.00; In 2: -0.68 -1.67 -0.49; In 42: -0.03 0.52 1.96; O 101: -0.31 -1.82 1.63; O 158: 0.71 -1.28 -2.05; O 82: 0.51 2.30 0.90; O 146: -0.58 1.89 -1.67; Ga 55: 2.28 -0.84 -1.11; O 177: 2.61 0.87 -0.57; O 174: -2.69 -0.79 -0.39; O 99: -1.94 1.26 1.76; O 109: 1.82 -0.27 2.46; O 113: 2.19 -2.15 0.19; In 32: 1.42 2.53 -1.29; In 38: -0.06 0.40 -3.21; In 12: -1.68 2.78 0.36; Ga 69: 1.76 -2.05 2.04; In 34: -3.09 0.61 -1.88; O 150: -1.92 -0.58 -3.14; In 36: -3.62 0.18 1.29; O 91: -1.80 -3.38 -0.80", "about_this_form": ["This form came from a search for H on metal, which usually isn't the lowest at this charge: in r²SCAN a hydroxyl beside a metal–metal bond is often lower.", "The film doesn't go back once this defect is undone, so its changes include a lasting rearrangement."], "atoms": [{"line": "O 1s of atom 101", "is": "the most changed O within 4 Å", "neighbours_(and_how_many_O_each_metal_has)": "Ga at 1.87 Å (4 O), Ga at 2.12 Å (5 O), In at 2.16 Å (4 O), In at 2.38 Å (5 O)", "from_the_defect_Å": 2.46, "in_the_perfect_film": "Ga at 1.93 Å (4 O), In at 2.14 Å (4 O), Ga at 2.22 Å (5 O), In at 2.24 Å (5 O)", "moved_from_there_Å": 0.37, "initial-state_shift_in_r²SCAN_eV": 0.24, "of_which_the_change_from_the_perfect_film_eV": -0.3, "shift_with_the_hole_eV": {"r²SCAN": 0.22, "LAK": 0.21, "HSE06": 0.21}}, {"line": "In 3d of atom 2", "is": "the nearest metal to an H on metal", "neighbours": "O at 2.06, 2.13, 2.16 and 2.19 Å; H at 1.87 Å; nearest metal Ga at 3.14 Å", "from_the_defect_Å": 1.87, "in_the_perfect_film": "O at 2.00, 2.01, 2.14 and 2.22 Å; nearest metal In at 3.21 Å", "moved_from_there_Å": 0.26, "initial-state_shift_in_r²SCAN_eV": 0.21, "of_which_the_change_from_the_perfect_film_eV": -0.19, "shift_with_the_hole_eV": {"r²SCAN": 0.04, "LAK": 0.05, "HSE06": 0.04}}], "other_atoms_within_4_Å": {"columns": "the atom (and its neighbours), its distance from the defect in Å, its initial-state shift in r²SCAN, and the change in that from the perfect film, in eV", "rows": ["In 42 (5 O and 1 H, was 5 O) 2.03 -0.23 -0.03", "O 158 (In3Ga, was In2Ga) 2.52 0.28 0.25", "O 82 (In4) 2.52 -0.37 -0.04", "O 146 (In4) 2.59 0.14 0.10", "Ga 55 (4 O) 2.67 0.16 0.31", "O 177 (In2Ga) 2.81 -0.05 0.10", "O 174 (In4) 2.83 0.40 0.03", "O 99 (In3) 2.91 -0.40 -0.03", "O 109 (In2Ga) 3.07 0.12 -0.07", "O 113 (InGa2) 3.08 0.33 0.03", "In 32 (7 O) 3.17 0.36 0.04", "In 38 (6 O) 3.24 -0.19 0.19", "In 12 (6 O) 3.27 0.41 0.06", "Ga 69 (5 O) 3.39 0.23 0.03", "In 34 (5 O) 3.67 -0.40 -0.02", "O 150 (In3) 3.72 -0.44 0.00", "In 36 (5 O) 3.85 -0.18 -0.03", "O 91 (In3) 3.91 -0.19 -0.05"]}, "initial-state_shifts_in_r²SCAN_of_the_cell's_108_O": {"mean_change_from_the_perfect_film_of_the_11_within_4_Å_eV": 0.0, "greatest_eV": {"here": 0.88, "at_the_same_sites_in_the_perfect_film": 0.94}, "number_over_+0.8_eV": {"here": 2, "at_the_same_sites_in_the_perfect_film": 2}}, "rough_addition_to_the_shifts_beside_the_defect_if_it_were_alone,_with_no_background_or_free_carriers,_as_a_point_charge_in_the_film's_calculated_static_permittivity_eV": -0.17, "mean_seconds_for_one_hole_on_16_vCPUs,_with_the_last_two_starting_from_r²SCAN's_orbitals": {"the start in PBEsol": 242, "r²SCAN": 428, "LAK": 709, "HSE06": 2648}, "run_times": ["r²SCAN ground state, with core levels and field gradients, in VASP, 2 runs (180 to 181 atoms): 496 to 654 s each on 16 vCPUs (Intel Xeon).", "single points with a core hole in r²SCAN, then LAK, then HSE06, in VASP, 2 runs (181 atoms): 3,746 to 4,315 s each on 16 vCPUs (AMD EPYC).", "LAK ground state, with core levels and field gradients, in VASP (181 atoms): 952 s on 16 vCPUs (Intel Xeon).", "HSE06 ground state, with core levels and field gradients, in VASP (181 atoms): 3,018 s on 16 vCPUs (AMD EPYC)."]}